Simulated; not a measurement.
{"formula": "YNiGe3", "space_group": "Cmmm", "property": "relaxed structure and ground state", "method": {"name": "PBEsol", "program": "dft", "in_general": "The crystal is relaxed with density functional theory in a plane-wave PAW code, using PBEsol, a GGA functional, with spin. DFT starts from a learned potential's guess (PET-MAD or PET-OMat) where that lies near the starting structure, and from the starting structure too where the guess goes far. A few collinear magnetic orders are tried wherever a moment survives, and the relaxation keeps the starting symmetry unless such an order lowers it. All this is at 0 K, for perfectly ordered crystals, without zero-point energy, spin–orbit coupling, a Hubbard U or long-range dispersion forces."}, "values": {"volume_Å3_per_atom": 17.52, "density_g_per_cm3": 6.93, "formation_energy_eV_per_atom": -0.661, "band_gap_eV": 0.0, "magnetic_order": "none"}, "structure": {"cell": {"a": 4.052, "b": 21.427, "c": 4.035}, "sites": [["Y", "4i", 0, 0.169, 0], ["Ni", "4j", 0, 0.3893, 0.5], ["Ge", "4i", 0, 0.4427, 0], ["Ge", "4j", 0, 0.0575, 0.5], ["Ge", "4j", 0, 0.2834, 0.5]], "relaxed_in": "PBEsol", "starting_structure": "a calculated one from the Materials Project", "before_relaxation": {"space_group": "Cmmm", "cell": {"a": 4.066, "b": 21.508, "c": 4.088}, "sites": [["Y", "4i", 0, 0.1687, 0], ["Ni", "4j", 0, 0.39, 0.5], ["Ge", "4i", 0, 0.4427, 0], ["Ge", "4j", 0, 0.0573, 0.5], ["Ge", "4j", 0, 0.2839, 0.5]]}}, "notes_on_the_results": {"notes": ["Relaxed YNiGe₃: space group Cmmm, 10 atoms in the primitive cell, 17.52 Å³ per atom, 6.93 g/cm³", "Neighbours: Y has 10 Ge at 3.04 to 3.18 Å and 4 Ni at 3.12 Å. Ni has 5 Ge (1 at 2.27 and 4 at 2.32 Å) and 4 Y at 3.12 Å. Ge1 has 2 Ni at 2.32 Å, 1 Ge at 2.46 Å and 2 Y at 3.14 Å [4 more Ge at 2.86 Å]. Ge2 has 2 Ni at 2.32 Å, 1 Ge at 2.47 Å and 2 Y at 3.13 Å [4 more Ge at 2.86 Å]. Ge3 has 1 Ni at 2.27 Å, 2 Ge at 2.48 Å and 6 Y (4 at 3.04 and 2 at 3.18 Å).", "Formation energy: −0.661 eV per atom, from hcp Y (space group P6_3/mmc), ferromagnetic fcc Ni (space group Fm-3m) and Ge (space group Fd-3m).", "Magnetism: no moments. No lower state came from starting with parallel or opposed spins.", "Band gap (PBEsol): none, so it is a metal. Its electrons could fill whole bands, but these overlap the next by at least 1.98 eV. The density of states at the Fermi level, averaged over about 0.1 eV, is 0.27 per eV per atom."]}, "run_times": {"this_calculation": ["PBEsol single point, 10 runs (10 atoms): from 7 s (243 k-points, light settings) to 22 s (243 k-points, spin-polarised, light settings) on 4 vCPUs (AMD EPYC), summing to 1.8 min.", "PBEsol single point, 4 runs (20 atoms, spin-polarised, light settings): from 11 s (100 k-points) to 21 s (135 k-points) on 16 vCPUs, summing to 61 s.", "PBEsol relaxation (10 atoms, 243 k-points, 6 steps): 13 s on 16 vCPUs (AMD EPYC).", "PBEsol single point with band energies (10 atoms, 240 k-points, bands at 212 k-points): 8 s on 16 vCPUs (AMD EPYC).", "Together these used 29 vCPU-minutes."]}}